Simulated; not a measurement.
{"formula": "Cr2CoIr9", "space_group": "P4/mmm", "property": "magnetic ground state among collinear orders", "method": {"name": "r²SCAN", "program": "dft", "known_error": "On metals of V to Ni other than oxides and halides in our tests, it told rightly whether a magnet has a net moment or is an antiferromagnet in 82 of 96, made strong magnets' net moments 14% too large on average, and gave moments to 13 of 22 that have no magnetic order. Its competing phases and elements may have used any of our builds. Put on one zero, their energies agreed within 0.13 meV per atom in nine of ten, but about one magnetic run in fifty ended in another state."}, "notes": ["The moments are spins alone, and a site's is that within a sphere whose radius is about 0.4 of its atom's shortest bond.", "A label such as Ir1 counts that element's sites, in the structure's order.", "The values with spin–orbit coupling rest on a further run, with no atom moved and the spins started along c. All the others leave it out.", "The polarisation is averaged over about 0.1 eV.", "Moments that are too large can reverse the polarisation's sign, as they do in iron.", "r²SCAN puts the magnetic metals Cr, Fe and Co too low in energy beside many of their compounds, so one that has been made can seem unstable, most of all where that element is among its competing phases.", "In our tests r²SCAN made most magnetic metals' net moments too large, a few by over half. A weak moment can be several times too large, and even a large one may not be real."], "caution": "Some of these results are doubtful; see the notes after them.", "values": {"magnetic_order": "ferrimagnetic", "kind_of_order_is_decided_in_this_method": true, "net_moment_μB_per_formula_unit": 0.19, "magnetisation_T": 0.014, "site_moments_μB": {"Cr": 2.36, "Co": -1.95, "Ir1": -0.34, "Ir2": -0.29, "Ir3": -0.27, "Ir4": -0.34}, "spin_polarisation_at_fermi_level_percent": 24, "with_spin_orbit": {"sizes_of_spin_moments_μB": {"Cr": 2.37, "Co": 1.89, "Ir": 0.3}, "net_spin_moment_μB_per_formula_unit": 0.42}, "without_it_on_the_same_k_points": {"sizes_of_spin_moments_μB": {"Cr": 2.37, "Co": 1.93, "Ir": 0.31}, "net_spin_moment_μB_per_formula_unit": 0.3}, "list_of_orders": [{"order": "the ground state's order (spins opposed in all of the Co–Cr pairs at 3.78 Å, none of the Cr–Cr pairs at 3.80 Å and none at 3.85 Å)", "energy_meV_per_magnetic_atom": -51}, {"order": "spins opposed in none of the Co–Cr pairs at 3.78 Å, all of the Cr–Cr pairs at 3.80 Å and all at 3.85 Å", "energy_meV_per_magnetic_atom": -21}, {"order": "spins opposed in all of the Co–Cr pairs at 3.78 Å, none of the Cr–Cr pairs at 3.80 Å and all at 3.85 Å", "energy_meV_per_magnetic_atom": -13.8}, {"order": "parallel spins", "energy_meV_per_magnetic_atom": 0}]}, "structure": {"cell": {"a": 3.799, "c": 11.399}, "sites": [["Cr", "2g", 0, 0, 0.3324], ["Co", "1a", 0, 0, 0], ["Ir", "1c", 0.5, 0.5, 0], ["Ir", "2e", 0, 0.5, 0.5], ["Ir", "2h", 0.5, 0.5, 0.3329], ["Ir", "4i", 0, 0.5, 0.1662]], "relaxed_in": "r²SCAN", "starting_structure": "a calculated one from the Alexandria database"}, "ground_state": {"method": "r²SCAN", "program": "dft", "energy_above_hull_meV_per_atom": 27}, "notes_on_the_results": {"notes": ["By their coarse meshes of k-points, the list's energies can be several meV off.", "Spins are opposed in all of the Co–Cr pairs at 3.79 Å and in none of the Co–Co pairs at 3.80 Å.", "This is the lowest state found from 14 collinear starts. The list's distances and energies, per Cr or Co atom, are from rougher runs with fewer k-points, on the structure relaxed from parallel spins. With the two compared states relaxed and with the full k-points, this state lies 44 meV per Cr or Co atom below parallel spins. The list leaves out further states, from +9.5 up."]}}